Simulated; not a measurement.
{"material": "Pm-3m RuAl(111) on I4/mcm Pt₃Ge(101)", "family": "joints between two conductors", "design": {"substrate": "Pt3Ge", "film": "RuAl", "fit": 1}, "method": "One abrupt interface between two stoichiometric slabs in vacuum, at 0 K, with the film strained to the substrate. Indices are on the axes of each space group's standard setting. Each crystal was relaxed beforehand in r²SCAN+rVV10 in VASP. The learned potential PET-MAD ranked its faces and endings, and with D3 chose the arrangement, and but for magnetic metals and some other magnets set the film's thinning and inner displacements and each slab's far face, which DFT holds as they are. r²SCAN+rVV10 in our DFT code (PAW, 480 eV, dipole correction) relaxed up to 6 Å on each side of the interface, and the same atoms of each slab alone, for up to three pairs of endings. The values are those of the pair with the highest work of separation less the cost of its two cuts, which is the potential's less what the bare slabs gain in DFT.", "check_against_measurements": {"summary": "The works were compared with published values for 30 pairs. The 6 pairs of solid elements, whose values rest on estimated surface energies, were 0.27 J/m² off (root mean square), but the 24 of a metal on a carbide, nitride or boride, mostly measured as liquid drops and then raised by 28% (the median by which the solid metals' calculated surface energies exceed their liquids' measured surface tensions), were 1.3 J/m² too high on average, and their differences hardly beat predicting none (1.15 against 1.26 J/m²). The work functions of 41 faces, nearly all of elements, were 0.31 eV off, and 0.11 eV too low on average. Works between other compounds, and the distance, are unchecked. About a fifth of the library was added after this comparison: most of its magnets, ordered alloys and semimetals, every crystal of over 24 atoms, and those with Pr, Nd or a noble gas.", "properties": {"work of separation": {"bar": "missed, with an error in a change of 1.18 J/m², against a bar of 0.45 and 1.44 for predicting no change", "least_change_taken_as_resolved": "1.45 J/m²"}, "contact potential": {"bar": "missed, with an error in a change of 0.41 eV, against a bar of 0.30 and 0.82 for predicting no change", "least_change_taken_as_resolved": "0.45 eV"}}}, "warnings": ["Nothing tests how far the two crystals would react in time, or whether this interface could be grown. Other faces, endings or oxygen contents can give very different values."], "caution": "Some of these results are doubtful; see the notes after them.", "substrate": {"formula": "Pt3Ge", "space_group": "I4/mcm", "lattice_lengths_A": [5.519, 5.519, 7.98], "face": "(101)", "cells_in_the_ending": 1, "outer_planes_before_relaxing": "Pt₂Ge, Pt at 0.5 Å, Pt₂Ge at 2.4 Å, Pt at 2.8 Å", "on_the_relaxed_bare_face": "each element's outermost atom lies at a depth of 0.0 Å for Ge and 0.1 Å for Pt", "bare_work_function_eV": 5.41}, "film": {"formula": "RuAl", "space_group": "Pm-3m", "lattice_lengths_A": [2.979, 2.979, 2.979], "face": "(111)", "cells_in_the_ending": 1, "outer_planes_before_relaxing": "Al, Ru at 0.9 Å, Al at 1.7 Å, Ru at 2.6 Å", "on_the_relaxed_bare_face": "each element's outermost atom lies at a depth of 0.0 Å for Al and 0.7 Å for Ru", "note": "The lattice lengths are the unstrained crystal's, and the bare levels the strained film's.", "bare_work_function_eV": 4.66}, "fit": "7 cells of RuAl(111) on 4 of Pt₃Ge(101), with [12-3] along [010], in 107.1 Å² and 194 atoms; the film is strained by +0.5% and −1.0% in the plane and +0.4% along its normal", "values": {"work_of_separation_J_per_m2": 4.36, "shortest_distance_across_A": 2.47, "contact_potential_eV": -0.75}, "standard_errors": {}, "definitions": {"work_of_separation_J_per_m2": "The energy to part the interface into two relaxed slabs, with the film still strained.", "shortest_distance_across_A": "The shortest distance between an atom of the substrate and one of the film.", "contact_potential_eV": "The film's work function less the substrate's, on the bare faces that join."}, "search": ["the learned potential PET-MAD, with D3's dispersion, relaxed 64 placings of 2 pairs of endings, and has a work of separation of 4.52 J/m² for this one", "Pt₃Ge ends, before relaxing and in one cell of its face, in Pt₂Ge, Pt at 0.5 Å, Pt₂Ge at 2.4 Å, Pt at 2.8 Å", "RuAl ends, before relaxing and in one cell of its face, in Al, Ru at 0.9 Å, Al at 1.7 Å, Ru at 2.6 Å"], "other_endings": ["in the same DFT with RuAl ending in Ru, Al at 0.9 Å, Ru at 1.7 Å, Al at 2.6 Å, which ranks 0.22 J/m² behind: contact potential −0.83 eV and work of separation 4.13 J/m², with a bare work function of 4.57 eV for RuAl and Ru–Ge nearest across (its joined cell's furthest atom, of Pt, moved 1.68 Å; less sure, for a rearranged joined cell)"], "bonding": "shortest distance across 2.47 Å (Ru–Ge, the film's atom first); contacts within 1.17 times their covalent radii and 0.7 Å of both atoms' shortest: Ru–Ge 2.8 per nm² at 2.47–2.57 Å, Al–Pt 29.9 per nm² at 2.50–2.86 Å, Al–Ge 2.8 per nm² at 2.59–2.79 Å, Ru–Pt 20.5 per nm² at 2.74–3.06 Å", "structure": {"cell_A": [[11.038, 0.0, 0.0], [5.519, 9.702, 0.0], [0.0, 0.0, 38.4]], "symbols": "Pt Pt Ge Pt Pt Pt Ge Pt Pt Pt Ge Pt Pt Pt Ge Pt Pt Pt Ge Pt Pt Pt Ge Pt Pt Pt Ge Pt Pt Pt Ge Pt Pt Pt Ge Pt Pt Pt Ge Pt Pt Pt Ge Pt Pt Pt Ge Pt Pt Pt Ge Pt Pt Pt Ge Pt Pt Pt Ge Pt Pt Pt Ge Pt Pt Pt Ge Pt Pt Pt Ge Pt Pt Pt Ge Pt Pt Pt Ge Pt Pt Pt Ge Pt Pt Pt Ge Pt Pt Pt Ge Pt Pt Pt Ge Pt Ru Al Ru Al Ru Al Ru Al Ru Al Ru Al Ru Al Ru Al Ru Al Ru Al Ru Al Ru Al Ru Al Ru Al Ru Al Ru Al Ru Al Ru Al Ru Al Ru Al Ru Al Ru Al Ru Al Ru Al Ru Al Ru Al Ru Al Ru Al Ru Al Ru Al Ru Al Ru Al Ru Al Ru Al Ru Al Ru Al Ru Al Ru Al Ru Al Ru Al Ru Al Ru Al Ru Al Ru Al Ru Al Ru Al Ru Al Ru Al Ru Al", "substrate_atoms": 96, "positions_from_the_learned_potential_A": [[1.71, 0.77, 7.16], [2.57, 3.59, 7.34], [5.64, 3.52, 7.03], [4.37, 1.44, 7.41], [6.44, 2.44, 9.26], [2.82, 0.33, 9.63], [5.34, 0.24, 9.38], [3.8, 2.97, 9.81], [7.24, 4.01, 11.52], [5.52, 1.78, 11.79], [2.76, 1.78, 11.79], [4.46, 4.39, 12.05], [3.82, 0.74, 13.79], [2.71, 3.3, 13.98], [5.52, 3.31, 14.03], [1.13, 1.03, 14.44], [4.3, 2.88, 16.15], [3.09, 0.21, 16.39], [5.56, 0.44, 16.64], [1.58, 2.55, 16.82], [3.15, 3.97, 18.64], [5.07, 1.96, 18.66], [2.6, 1.23, 18.69], [7.7, 3.86, 19.46], [4.47, 5.62, 7.16], [5.33, 8.44, 7.34], [8.4, 8.37, 7.03], [7.13, 6.29, 7.41], [9.2, 7.29, 9.26], [5.58, 5.18, 9.63], [8.1, 5.09, 9.38], [6.56, 7.82, 9.81], [10.0, 8.87, 11.52], [8.28, 6.63, 11.79], [5.52, 6.63, 11.79], [7.22, 9.24, 12.05], [6.58, 5.6, 13.79], [5.59, 8.14, 14.03], [8.39, 8.17, 13.94], [3.81, 5.88, 14.39], [7.5, 7.31, 16.03], [5.87, 5.09, 16.62], [8.24, 4.59, 16.09], [4.52, 7.37, 16.5], [6.48, 9.03, 17.91], [9.15, 5.87, 17.96], [6.78, 6.43, 18.53], [8.5, 8.12, 19.58], [7.23, 0.77, 7.16], [8.09, 3.59, 7.34], [11.16, 3.52, 7.03], [9.89, 1.44, 7.41], [11.96, 2.44, 9.26], [8.34, 0.33, 9.63], [10.86, 0.24, 9.38], [9.32, 2.97, 9.81], [12.76, 4.01, 11.52], [11.04, 1.78, 11.79], [8.28, 1.78, 11.79], [9.98, 4.39, 12.05], [9.34, 0.74, 13.79], [8.16, 3.3, 13.97], [11.22, 3.27, 13.87], [6.48, 1.06, 14.38], [10.0, 2.56, 15.86], [13.5, 9.23, 16.12], [10.56, 0.03, 16.01], [7.07, 2.55, 16.82], [10.38, 3.42, 18.38], [10.83, 1.16, 19.72], [8.88, 1.5, 17.91], [11.67, 5.42, 19.59], [9.99, 5.62, 7.16], [10.85, 8.44, 7.34], [13.92, 8.37, 7.03], [12.65, 6.29, 7.41], [14.72, 7.29, 9.26], [11.09, 5.18, 9.63], [13.62, 5.09, 9.38], [12.08, 7.82, 9.81], [15.52, 8.87, 11.52], [13.8, 6.63, 11.79], [11.04, 6.63, 11.79], [12.74, 9.24, 12.05], [12.1, 5.6, 13.79], [11.06, 8.18, 13.93], [13.6, 7.96, 14.04], [9.38, 5.92, 14.37], [13.1, 6.91, 17.74], [11.32, 5.08, 16.33], [13.73, 4.88, 16.36], [10.46, 7.73, 16.46], [12.4, 9.67, 19.61], [4.41, 6.37, 19.34], [10.95, 7.75, 18.78], [14.79, 8.91, 18.59], [10.79, 7.66, 31.37], [4.49, 0.26, 30.66], [11.59, 5.34, 29.89], [10.8, 7.65, 28.94], [4.5, 0.26, 28.09], [11.6, 5.34, 27.27], [10.81, 7.65, 26.4], [4.49, 0.25, 25.53], [11.6, 5.34, 24.69], [10.82, 7.65, 23.83], [4.49, 0.25, 22.96], [11.62, 5.35, 22.16], [10.83, 7.67, 21.21], [4.52, 0.31, 20.49], [10.0, 3.5, 31.37], [9.22, 5.81, 30.66], [10.8, 1.18, 29.89], [10.02, 3.49, 28.94], [9.23, 5.8, 28.09], [10.81, 1.18, 27.27], [10.02, 3.49, 26.4], [9.23, 5.8, 25.52], [10.82, 1.18, 24.71], [10.04, 3.5, 23.81], [9.23, 5.8, 22.94], [10.83, 1.19, 22.22], [10.08, 3.5, 21.18], [9.25, 5.73, 20.48], [6.85, 6.27, 31.37], [6.07, 8.58, 30.66], [7.65, 3.96, 29.89], [6.86, 6.27, 28.94], [6.08, 8.57, 28.09], [7.65, 3.95, 27.27], [6.87, 6.26, 26.4], [6.08, 8.57, 25.51], [7.66, 3.96, 24.69], [6.86, 6.25, 23.78], [6.08, 8.54, 22.92], [7.67, 3.95, 22.12], [6.81, 6.2, 21.04], [5.98, 8.5, 20.4], [6.06, 2.11, 31.37], [5.28, 4.42, 30.66], [12.38, 9.5, 29.89], [6.07, 2.11, 28.94], [5.29, 4.42, 28.09], [12.38, 9.5, 27.27], [6.08, 2.1, 26.4], [5.29, 4.41, 25.5], [12.38, 9.5, 24.71], [6.07, 2.11, 23.81], [5.29, 4.41, 22.9], [12.39, 9.51, 22.2], [6.1, 2.1, 21.22], [5.26, 4.19, 20.29], [2.91, 4.88, 31.37], [13.16, 7.19, 30.66], [3.71, 2.57, 29.89], [2.92, 4.88, 28.94], [13.17, 7.19, 28.09], [3.71, 2.57, 27.27], [2.92, 4.88, 26.4], [13.18, 7.19, 25.52], [3.71, 2.56, 24.69], [2.93, 4.88, 23.81], [13.19, 7.2, 22.95], [3.71, 2.55, 22.13], [2.94, 4.88, 21.21], [13.27, 7.26, 20.4], [2.12, 0.73, 31.37], [12.37, 3.04, 30.66], [8.44, 8.11, 29.89], [2.13, 0.72, 28.94], [12.39, 3.03, 28.09], [8.44, 8.11, 27.27], [2.14, 0.72, 26.4], [12.39, 3.03, 25.51], [8.44, 8.1, 24.69], [2.13, 0.71, 23.8], [12.41, 3.02, 22.93], [8.43, 8.08, 22.14], [2.15, 0.69, 21.12], [12.44, 3.06, 20.36], [14.73, 9.04, 31.37], [8.43, 1.65, 30.66], [4.49, 6.73, 29.89], [14.75, 9.04, 28.94], [8.44, 1.64, 28.09], [4.5, 6.73, 27.27], [14.75, 9.03, 26.4], [8.45, 1.65, 25.54], [4.51, 6.71, 24.68], [14.76, 9.03, 23.84], [8.46, 1.66, 23.01], [4.5, 6.7, 22.09], [14.74, 9.07, 21.26], [8.48, 1.7, 20.57]], "relaxed_positions_A": [[1.71, 0.77, 7.16], [2.57, 3.59, 7.34], [5.64, 3.52, 7.03], [4.37, 1.44, 7.41], [6.44, 2.44, 9.26], [2.82, 0.33, 9.63], [5.34, 0.24, 9.38], [3.8, 2.97, 9.81], [7.24, 4.01, 11.52], [5.52, 1.78, 11.79], [2.76, 1.78, 11.79], [4.46, 4.39, 12.05], [3.82, 0.74, 13.79], [2.72, 3.3, 14.01], [5.53, 3.3, 14.0], [1.1, 1.03, 14.45], [4.35, 2.8, 16.13], [3.01, 0.27, 16.38], [5.53, 0.4, 16.62], [1.63, 2.67, 16.75], [3.27, 3.94, 18.67], [5.15, 1.92, 18.63], [2.64, 1.23, 18.67], [7.74, 3.78, 19.47], [4.47, 5.62, 7.16], [5.33, 8.44, 7.34], [8.4, 8.37, 7.03], [7.13, 6.29, 7.41], [9.2, 7.29, 9.26], [5.58, 5.18, 9.63], [8.1, 5.09, 9.38], [6.56, 7.82, 9.81], [10.0, 8.87, 11.52], [8.28, 6.63, 11.79], [5.52, 6.63, 11.79], [7.22, 9.24, 12.05], [6.58, 5.6, 13.79], [5.59, 8.15, 14.06], [8.3, 8.23, 14.03], [3.8, 5.87, 14.39], [7.44, 7.25, 16.11], [5.84, 5.04, 16.59], [8.26, 4.66, 16.08], [4.48, 7.35, 16.52], [6.48, 8.98, 17.97], [9.17, 5.84, 18.03], [6.75, 6.31, 18.54], [8.5, 8.08, 19.62], [7.23, 0.77, 7.16], [8.09, 3.59, 7.34], [11.16, 3.52, 7.03], [9.89, 1.44, 7.41], [11.96, 2.44, 9.26], [8.34, 0.33, 9.63], [10.86, 0.24, 9.38], [9.32, 2.97, 9.81], [12.76, 4.01, 11.52], [11.04, 1.78, 11.79], [8.28, 1.78, 11.79], [9.98, 4.39, 12.05], [9.34, 0.74, 13.79], [8.19, 3.31, 13.96], [11.22, 3.27, 13.87], [6.49, 1.04, 14.33], [9.99, 2.56, 15.87], [13.51, 9.29, 16.07], [10.56, 0.05, 16.09], [7.09, 2.54, 16.62], [10.59, 3.41, 18.36], [10.86, 1.14, 19.73], [8.81, 1.77, 18.07], [11.68, 5.42, 19.64], [9.99, 5.62, 7.16], [10.85, 8.44, 7.34], [13.92, 8.37, 7.03], [12.65, 6.29, 7.41], [14.72, 7.29, 9.26], [11.09, 5.18, 9.63], [13.62, 5.09, 9.38], [12.08, 7.82, 9.81], [15.52, 8.87, 11.52], [13.8, 6.63, 11.79], [11.04, 6.63, 11.79], [12.74, 9.24, 12.05], [12.1, 5.6, 13.79], [11.07, 8.18, 13.95], [13.6, 7.95, 14.04], [9.36, 6.0, 14.34], [13.1, 7.0, 17.83], [11.3, 5.17, 16.34], [13.76, 5.02, 16.45], [10.34, 7.75, 16.46], [12.39, 9.6, 19.67], [4.41, 6.58, 19.48], [10.89, 7.75, 18.78], [14.74, 9.11, 18.48], [10.81, 7.64, 31.42], [4.51, 0.24, 30.72], [11.61, 5.32, 29.94], [10.82, 7.63, 28.99], [4.52, 0.24, 28.14], [11.61, 5.32, 27.32], [10.83, 7.63, 26.45], [4.51, 0.24, 25.55], [11.62, 5.32, 24.74], [10.83, 7.64, 23.86], [4.51, 0.25, 22.98], [11.64, 5.33, 22.2], [10.83, 7.67, 21.25], [4.53, 0.3, 20.5], [10.02, 3.48, 31.42], [9.24, 5.79, 30.72], [10.82, 1.16, 29.94], [10.03, 3.47, 28.99], [9.25, 5.78, 28.14], [10.83, 1.16, 27.32], [10.04, 3.47, 26.45], [9.25, 5.79, 25.55], [10.84, 1.16, 24.75], [10.07, 3.48, 23.83], [9.24, 5.79, 22.97], [10.85, 1.16, 22.25], [10.11, 3.46, 21.2], [9.27, 5.71, 20.52], [6.87, 6.25, 31.42], [6.08, 8.56, 30.72], [7.67, 3.94, 29.94], [6.88, 6.25, 28.99], [6.1, 8.55, 28.14], [7.67, 3.93, 27.32], [6.88, 6.24, 26.45], [6.1, 8.55, 25.55], [7.68, 3.94, 24.73], [6.88, 6.22, 23.82], [6.1, 8.52, 22.96], [7.7, 3.92, 22.15], [6.83, 6.16, 21.07], [6.04, 8.48, 20.44], [6.08, 2.09, 31.42], [5.3, 4.4, 30.72], [12.4, 9.48, 29.94], [6.09, 2.09, 28.99], [5.31, 4.4, 28.14], [12.4, 9.48, 27.32], [6.1, 2.08, 26.45], [5.31, 4.39, 25.53], [12.41, 9.49, 24.76], [6.09, 2.09, 23.84], [5.32, 4.38, 22.92], [12.41, 9.48, 22.24], [6.13, 2.1, 21.23], [5.26, 4.23, 20.31], [2.93, 4.86, 31.42], [13.18, 7.17, 30.72], [3.72, 2.55, 29.94], [2.94, 4.86, 28.99], [13.19, 7.17, 28.14], [3.73, 2.55, 27.32], [2.94, 4.86, 26.45], [13.2, 7.17, 25.55], [3.74, 2.55, 24.72], [2.95, 4.86, 23.83], [13.2, 7.18, 22.99], [3.74, 2.55, 22.14], [2.96, 4.9, 21.22], [13.21, 7.24, 20.46], [2.14, 0.71, 31.42], [12.39, 3.02, 30.72], [8.45, 8.09, 29.94], [2.15, 0.7, 28.99], [12.4, 3.01, 28.14], [8.46, 8.09, 27.32], [2.15, 0.7, 26.45], [12.41, 3.02, 25.54], [8.45, 8.09, 24.73], [2.16, 0.7, 23.83], [12.43, 3.01, 22.95], [8.45, 8.08, 22.17], [2.17, 0.71, 21.14], [12.48, 3.06, 20.38], [14.75, 9.02, 31.42], [8.45, 1.63, 30.72], [4.51, 6.71, 29.94], [14.76, 9.02, 28.99], [8.46, 1.62, 28.14], [4.52, 6.71, 27.32], [14.77, 9.01, 26.45], [8.47, 1.63, 25.58], [4.53, 6.7, 24.73], [14.78, 9.01, 23.86], [8.49, 1.63, 23.05], [4.53, 6.69, 22.17], [14.78, 9.0, 21.23], [8.51, 1.62, 20.64]], "largest_force_eV_per_A": 0.046}, "notes_on_the_results": {"warnings": ["The joined cell has rearranged, moving an atom of Pt in Pt₃Ge by 1.9 Å, and another search could end elsewhere.", "The crystals have begun to react or mix, and the values include that. These atoms have lost at least half of their shortest bonds to their own crystal, and are bonded to the other: 1 Pt of Pt₃Ge (from Pt to Al)."]}, "run_times": ["structure search with the learned potential PET-MAD and D3 (194 atoms): 505 s on 16 vCPUs (AMD EPYC).", "r²SCAN+rVV10 relaxation of a slab in our DFT code, 5 runs (96 to 194 atoms): 52 to 1,322 s each on 16 vCPUs (Intel Xeon).", "r²SCAN+rVV10 single point of a slab in our DFT code, 2 runs (194 atoms): 342 to 536 s each on 60 vCPUs (AMD EPYC, Intel Xeon).", "r²SCAN+rVV10 single point of a slab in our DFT code, 3 runs (96 to 98 atoms): 69 to 306 s each on 16 vCPUs (Intel Xeon)."]}